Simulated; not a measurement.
{"formula": "FeGa3", "space_group": "P4_2/mnm", "property": "sound speeds, the Debye temperature, and rough estimates of the thermal conductivity", "method": {"name": "Christoffel's equation for sound, starting from the crystal as relaxed in PBE", "program": "dft", "run_in": "PBE", "by_quantity": ["Debye temperature, longitudinal speed of sound, transverse speed of sound: PBE, from the elastic constants"], "in_general": "The elastic constants, from strained cells in the ground state's own method, give the speeds and the Debye temperature. Cahill's model gives the conductivity of a glass, and Slack's formula a rough one for the crystal, with no scattering calculated and the anharmonicity guessed from Poisson's ratio. In our test on 51 measured crystals, with r²SCAN's elastic constants, Slack's was typically off by a factor of 2.6, either way. The ground state's own program gives the stresses. Our own scripts fit the elastic constants to them, and apply the published formulas."}, "structure": {"cell": {"a": 6.265, "c": 6.573}, "sites": [["Fe", "4f", 0.1565, 0.1565, 0], ["Ga", "4c", 0, 0.5, 0], ["Ga", "8j", 0.3442, 0.3442, 0.2631]], "relaxed_in": "PBE", "starting_structure": "a measured one from the Crystallography Open Database"}, "values": {"longitudinal_sound_speed_of_a_polycrystal_in_km/s": 5.31, "shear_sound_speed_of_a_polycrystal_in_km/s": 3.12, "Debye_mean_of_the_sound_speeds_in_km/s": 3.44, "highest_sound_speed_in_any_direction_in_km/s": 5.57, "lowest_sound_speed_in_any_direction_in_km/s": 2.6, "acoustic_impedance_of_a_polycrystal_in_MRayl": 36.2, "Debye_temperature_from_the_elastic_constants_in_K": 406, "least_lattice_thermal_conductivity_at_300_K_by_Cahill's_model_in_W/(m_K)": 0.9, "lattice_thermal_conductivity_at_300_K_by_Slack's_formula_in_W/(m_K)": 9.2}, "notes_on_the_results": {"notes": ["Sound, from the elastic constants by the DFT code's PBE: in a polycrystal 5.31 km/s lengthwise and 3.12 in shear, from a bulk modulus of 104 GPa, a shear modulus of 66.5 GPa and a density of 6.82 g/cm³. Its acoustic impedance is 36.2 MRayl.", "The three waves' speeds in km/s are 5.27, 3.42 and 3.41 along a; 4.57, 3.42 and 3.42 along c. Over all directions they range from 2.60 to 5.57.", "Debye temperature: 406 K, from a mean speed of 3.44 km/s, which is over the single crystal's directions and weights the slowest waves most.", "Cahill's model gives 0.90 W/(m K) at 300 K for the conductivity that its lattice would have as a glass, which is roughly the least that it could have.", "Slack's formula gives 9.2 W/(m K) at 300 K, for 16 atoms in the primitive cell and a Grüneisen parameter of 1.43, which is only guessed from Poisson's ratio, 0.24. No scattering of phonons was calculated."]}, "run_times": {"this_calculation": ["PBE relaxation in a fixed cell for the elastic constants, 4 runs (16 atoms, 11×11×11 k-mesh, 4 steps): 85 s to 4.0 min each on 16 vCPUs, summing to 12 min."]}}